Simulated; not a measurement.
{"subject": "A step of wet etching: the Si–O bond of Si(OH)₃–OSi(OH)₃, attacked in water by H₃O⁺ (hydrolysis), with no further water molecules", "context": "The cluster is a free molecule that stands for one site of SiO₂, with no lattice to hold it. The etchant is met in acid baths. Clusters and etchants are crossed systematically, so this needn't be a workable etch, and one step's rate isn't a film's etch rate.", "cluster_smiles": "O[Si](O)(O)[O:2][Si:1](O)(O)O", "etchant_smiles": "[OH3+:3]", "numbered_atoms": "1 is the centre, 2 leaves it, and 3 or an atom like it attacks. Protons on N, O, S and halogens are free to move, so the names are of the starting forms.", "total_charge": 1, "method": {"search": "A learned potential (OrbMol-v2), with a correction for the solvent that we fitted to DFT, searched at random for the complexes, intermediates and saddles, with protons passing directly or by way of the other molecules. It kept only paths on which the named etchant breaks the named bond, though a water may bind the centre too, and which leave the cluster's other bonds whole. So an attack by another of the molecules, on another bond or on a capping group may be faster. Most of that search ran on a quicker network that we taught to copy the potential, which then refined the lowest. All structures are closed shells, so no path by way of radicals, or of the solid's own electrons and holes, was searched.", "structures_and_vibrations": "B3LYP-D4 in PySCF, in a C-PCM continuum of water with SMD's radii (but at least 2 Å for metals), then converged the lowest candidates, followed each saddle downhill to both its ends by relaxations in short steps, and gave the vibrations, by differences of its forces. Its basis is def2-SVP on H to F, and def2-TZVP on heavier atoms without the main groups' f functions, with diffuse functions on N, chalcogens and halogens. Every structure, vibration and energy here is from DFT or beyond. ", "energies": "Final energies are single points by PySCF, in the def2-TZVPD basis with density fitting, in SMD's continuum of water at 25 °C, with SMD18's radii for Br and I and at least 2 Å for each metal. Elements past Kr have def2's scalar-relativistic core potentials, and there is no other relativity, no spin–orbit coupling and no counterpoise correction. The second continuum is C-PCM, with 1.2 times the van der Waals radii (1.32 Å for H, and at least 2.4 Å for metals) and no surface tensions. The values in a vacuum are on the same structures. There most ions with two or more negative charges don't bind their last electrons, which only the basis holds in. CCSD(T) is a composite estimate of its basis limit in a vacuum, with ωB97M-V's solvation energy added: Hartree–Fock in quadruple zeta, MP2's correlation extrapolated from triple and quadruple zeta (both by PySCF), and Psi4's DLPNO-CCSD(T) less its local MP2 in triple zeta, with its normal cut-offs, but for a tight one on pairs and looser ones on triples. The bases are jun-cc-pV(n+d)Z for H, B to F and Al to Cl, cc-pwCVnZ for the d block, and aug-cc-pwCVnZ less its highest diffuse shell for the heavier p block, with core potentials from Cu on. The d block's outer cores and the heavier p block's d shells are correlated, and other cores are frozen. On 14 small reactions of ours, the local approximation was 0.014 eV (0.6% of their mean size) from canonical CCSD(T) on average, and at most 0.04 eV (3%), and bound every complex a little too weakly.", "charges_and_bond_orders": "Charges, Wiberg's bond orders (both in intrinsic atomic orbitals) and frontier levels are ωB97M-V's in SMD. Atoms are numbered by their lines in that point's own structure, and angles are in degrees.", "free_energies": "A free energy adds to each method's energy the zero-point and thermal terms of a rigid rotor and harmonic oscillator, with Grimme's free-rotor entropy for soft modes, at 1 mol/L. Each state is the lowest arrangement that was found for it, with no symmetry number or entropy of conformers, so values are for one bond. Changes of conformer and of hydrogen bonds, the moves of protons away from an intermediate's centre or within the reactants' and products' complexes, and a metal's uptake of water are all taken to be fast.", "barriers_and_rates": "The barrier is the largest rise in free energy along the path, from the separate reactants, their complex, or any intermediate that is reached before that rise's top. B3LYP-D4, with estimated thermal terms, judges which minima off the path are so reached. But where such a minimum seemed deep enough to raise the barrier, and its way in lay within about 30 kJ/mol of that top, ωB97M-V at 25 °C settles it for all methods. Every method's barrier is along the path that is lowest by ωB97M-V, which needn't be its own lowest. Rates are Eyring's, with no tunnelling or recrossing. The continuum is that of pure water at 25 °C at every temperature, which is a rough stand-in for a hot or concentrated bath, and its own entropy is counted in the energy. Bringing molecules together costs a gas's entropy here, so a barrier from the separate reactants probably grows too fast with temperature, by roughly 15 kJ/mol in 100 K, and these rates give no reliable activation energy."}, "known_errors": "These calculations missed their check against measurements, in every method. On 31 measured rates of molecules in water, ωB97M-V's barriers are 13 kJ/mol (17%) off on average, which is over a hundredfold in rate. It orders 49 of 53 clearly different pairs of molecules' rates rightly, but its differences are about as far off as the measured ones are large. Against 19 etch rates of Si, Ge and their compounds, each taken as one site's barrier, it's 27 kJ/mol (30%) off, and orders only 16 of 21 clear pairs rightly, so it doesn't predict selectivities. Its 22 activation energies are 30 kJ/mol (51%) too low on average. No molecule tested an oxidation, fluoride's attack on Si, or any bond of Si or Ge but Si–O, and nothing tested HfO₂, ZrO₂, a low-k film or any III–V compound but AlN. For Si–O bonds, ωB97M-V's barriers are 13 kJ/mol (19%) too high on average for four methylsiloxanes with H₃O⁺ and OH⁻, but 30 (30%) too low against six etch rates of silica. The continuum alone hydrates a small ion too weakly, so with few waters the separate reactants lie too high, by tens of kJ/mol where there are none, and the levels above them are too low. The barrier can still be much higher, with so little water to carry a proton or hydrate the group that leaves. Water's own path also runs in such a bath, so a barrier above water's doesn't mean that this etchant slows the step. In our own tests, three new searches in place of the one, with an earlier and less thorough way of following them up, moved 102 barriers by 4 kJ/mol (6%) on average, 13 of them by over 10, and by at most 26. Converging and vibrating the structures again in a triple-zeta basis on every atom moved 21 smaller cases' barriers by 1.2 kJ/mol (1.4%) on average, and by at most 4. The forces leave out the grid's response. Adding it, on a finer grid, moved 34 structures' free energies by 0.3 kJ/mol on average (0.4% of a typical barrier), and by at most 3.", "separate_reactants": {"about": "The zero of every level is the cluster alone at 1 mol/L, and the etchant together with its waters at 1 mol/L, each in the continuum.", "cluster": {"centre": "Si6", "centre's_charge": 1.98, "centre's_neighbours": [{"atoms": "Si6–O5", "group": "O(Si), which leaves", "length_ang": 1.624, "bond_order": 0.7, "charge": -1.03, "hydrogen_bonds_accepted": 0}, {"atoms": "Si6–O7", "group": "OH", "length_ang": 1.631, "bond_order": 0.75, "charge": -0.92, "hydrogen_bonds_accepted": 0, "angle_from_the_leaving_atom": 113}, {"atoms": "Si6–O8", "group": "OH", "length_ang": 1.633, "bond_order": 0.75, "charge": -0.92, "hydrogen_bonds_accepted": 0, "angle_from_the_leaving_atom": 106}, {"atoms": "Si6–O9", "group": "OH", "length_ang": 1.634, "bond_order": 0.76, "charge": -0.92, "hydrogen_bonds_accepted": 0, "angle_from_the_leaving_atom": 110}], "highest_filled_eV": -11.518, "lowest_empty_eV": 0.468}, "etchant_with_its_waters": {"molecules": "H₃O⁺", "highest_filled_eV": -15.674}}, "mechanism": "associative: the centre takes a new group, and the bond breaks afterwards", "lowest_path_found": [{"point": "the reactants' complex", "molecules": "Si₂H₆O₇ + H₃O⁺", "free_energy_at_25_C_kJ_per_mol": {"ωB97M-V": -15.1, "PBE0-D3(BJ)": -25.8, "r²SCAN-D4": -23.1, "LC-ωPBE-D3(BJ)": -18.8, "CCSD(T)": -13.4, "ωB97M-V in C-PCM": -32.3}, "energy_without_thermal_terms_by_ωB97M-V_kJ_per_mol": -55.4, "centre": "Si6", "centre's_charge": 1.99, "centre's_neighbours": [{"atoms": "Si6–O5", "group": "O(Si), which leaves", "length_ang": 1.614, "bond_order": 0.71, "charge": -1.02, "hydrogen_bonds_accepted": 0}, {"atoms": "Si6–O7", "group": "OH", "length_ang": 1.623, "bond_order": 0.78, "charge": -0.91, "hydrogen_bonds_accepted": 0, "angle_from_the_leaving_atom": 114}, {"atoms": "Si6–O8", "group": "OH", "length_ang": 1.656, "bond_order": 0.69, "charge": -0.86, "hydrogen_bonds_accepted": 1, "angle_from_the_leaving_atom": 103}, {"atoms": "Si6–O9", "group": "OH", "length_ang": 1.622, "bond_order": 0.78, "charge": -0.91, "hydrogen_bonds_accepted": 0, "angle_from_the_leaving_atom": 113}], "imaginary_modes_counted_as_real_per_cm": ["16i"]}, {"point": "saddle 1", "what": "Between the two ends of its descents, Si6–O10 forms.", "unstable_mode_per_cm": "74i", "that_mode_mostly_changes": ["Si6–O10"], "free_energy_at_25_C_kJ_per_mol": {"ωB97M-V": 72.7, "PBE0-D3(BJ)": 72.3, "r²SCAN-D4": 72.8, "LC-ωPBE-D3(BJ)": 74.3, "CCSD(T)": 78.4, "ωB97M-V in C-PCM": 46.1}, "energy_without_thermal_terms_by_ωB97M-V_kJ_per_mol": 41.6, "centre": "Si6", "centre's_charge": 1.98, "centre's_neighbours": [{"atoms": "Si6–O5", "group": "OH(Si), which leaves", "length_ang": 1.753, "bond_order": 0.5, "charge": -0.81, "hydrogen_bonds_accepted": 0}, {"atoms": "Si6–O7", "group": "OH", "length_ang": 1.609, "bond_order": 0.81, "charge": -0.89, "hydrogen_bonds_accepted": 0, "angle_from_the_leaving_atom": 108}, {"atoms": "Si6–O8", "group": "OH", "length_ang": 1.608, "bond_order": 0.81, "charge": -0.89, "hydrogen_bonds_accepted": 0, "angle_from_the_leaving_atom": 102}, {"atoms": "Si6–O9", "group": "OH", "length_ang": 1.614, "bond_order": 0.78, "charge": -0.9, "hydrogen_bonds_accepted": 0, "angle_from_the_leaving_atom": 95}, {"atoms": "Si6–O10", "group": "OH₂", "length_ang": 2.911, "bond_order": 0.05, "charge": -0.77, "hydrogen_bonds_accepted": 1, "angle_from_the_leaving_atom": 160}]}, {"point": "intermediate 1", "what": "an adduct", "molecules": "Si₂H₉O₈⁺", "free_energy_at_25_C_kJ_per_mol": {"ωB97M-V": 49.0, "PBE0-D3(BJ)": 50.5, "r²SCAN-D4": 50.4, "LC-ωPBE-D3(BJ)": 48.9, "CCSD(T)": 55.5, "ωB97M-V in C-PCM": 29.3}, "energy_without_thermal_terms_by_ωB97M-V_kJ_per_mol": 3.9, "centre": "Si6", "centre's_charge": 1.92, "centre's_neighbours": [{"atoms": "Si6–O5", "group": "OH(Si), which leaves", "length_ang": 1.925, "bond_order": 0.37, "charge": -0.82, "hydrogen_bonds_accepted": 0}, {"atoms": "Si6–O7", "group": "OH", "length_ang": 1.635, "bond_order": 0.76, "charge": -0.9, "hydrogen_bonds_accepted": 0, "angle_from_the_leaving_atom": 93}, {"atoms": "Si6–O8", "group": "OH", "length_ang": 1.635, "bond_order": 0.76, "charge": -0.9, "hydrogen_bonds_accepted": 0, "angle_from_the_leaving_atom": 93}, {"atoms": "Si6–O9", "group": "OH", "length_ang": 1.641, "bond_order": 0.72, "charge": -0.89, "hydrogen_bonds_accepted": 0, "angle_from_the_leaving_atom": 84}, {"atoms": "Si6–O10", "group": "OH₂", "length_ang": 1.881, "bond_order": 0.4, "charge": -0.66, "hydrogen_bonds_accepted": 0, "angle_from_the_leaving_atom": 177}]}, {"point": "saddle 2", "what": "Between the two ends of its descents, Si6–O5 breaks.", "unstable_mode_per_cm": "129i", "that_mode_mostly_changes": ["O5–Si6"], "free_energy_at_25_C_kJ_per_mol": {"ωB97M-V": 60.0, "PBE0-D3(BJ)": 59.6, "r²SCAN-D4": 59.6, "LC-ωPBE-D3(BJ)": 61.6, "CCSD(T)": 66.8, "ωB97M-V in C-PCM": 40.0}, "energy_without_thermal_terms_by_ωB97M-V_kJ_per_mol": 17.7, "centre": "Si6", "centre's_charge": 1.94, "centre's_neighbours": [{"atoms": "Si6–O5", "group": "OH(Si), which leaves", "length_ang": 2.28, "bond_order": 0.2, "charge": -0.85, "hydrogen_bonds_accepted": 0}, {"atoms": "Si6–O7", "group": "OH", "length_ang": 1.624, "bond_order": 0.78, "charge": -0.9, "hydrogen_bonds_accepted": 0, "angle_from_the_leaving_atom": 86}, {"atoms": "Si6–O8", "group": "OH", "length_ang": 1.612, "bond_order": 0.8, "charge": -0.91, "hydrogen_bonds_accepted": 0, "angle_from_the_leaving_atom": 88}, {"atoms": "Si6–O9", "group": "OH", "length_ang": 1.624, "bond_order": 0.77, "charge": -0.91, "hydrogen_bonds_accepted": 0, "angle_from_the_leaving_atom": 81}, {"atoms": "Si6–O10", "group": "OH₂", "length_ang": 1.819, "bond_order": 0.44, "charge": -0.66, "hydrogen_bonds_accepted": 0, "angle_from_the_leaving_atom": 178}]}, {"point": "the products' complex", "molecules": "SiH₅O₄⁺ + SiH₄O₄", "free_energy_at_25_C_kJ_per_mol": {"ωB97M-V": 29.4, "PBE0-D3(BJ)": 19.3, "r²SCAN-D4": 21.1, "LC-ωPBE-D3(BJ)": 26.3, "CCSD(T)": 33.3, "ωB97M-V in C-PCM": 8.2}, "energy_without_thermal_terms_by_ωB97M-V_kJ_per_mol": -2.3, "centre": "Si6", "centre's_charge": 1.99, "centre's_neighbours": [{"atoms": "Si6–O5", "group": "OH₂(Si), which leaves", "length_ang": 3.708, "bond_order": 0, "charge": -0.71, "hydrogen_bonds_accepted": 0}, {"atoms": "Si6–O7", "group": "OH", "length_ang": 1.619, "bond_order": 0.79, "charge": -0.9, "hydrogen_bonds_accepted": 0}, {"atoms": "Si6–O8", "group": "OH", "length_ang": 1.619, "bond_order": 0.79, "charge": -0.9, "hydrogen_bonds_accepted": 0}, {"atoms": "Si6–O9", "group": "OH", "length_ang": 1.636, "bond_order": 0.73, "charge": -0.88, "hydrogen_bonds_accepted": 1}, {"atoms": "Si6–O10", "group": "OH", "length_ang": 1.663, "bond_order": 0.66, "charge": -0.83, "hydrogen_bonds_accepted": 1}], "imaginary_modes_counted_as_real_per_cm": ["32i", "5i"]}], "barrier": {"at_25_C_kJ_per_mol": {"ωB97M-V": 87.8, "PBE0-D3(BJ)": 98.1, "r²SCAN-D4": 95.9, "LC-ωPBE-D3(BJ)": 93.1, "CCSD(T)": 91.8, "ωB97M-V in C-PCM": 78.4}, "range_over_the_methods_kJ_per_mol": 19.7, "that_range_as_percent_of_ωB97M-V's_barrier": 22, "by_ωB97M-V_it_runs": "from the reactants' complex to saddle 1", "its_parts_by_ωB97M-V_kJ_per_mol": {"energy_in_a_vacuum": 47.1, "the_continuum": 49.9, "zero_point_energy": -8.3, "thermal_enthalpy": 2.3, "minus_T_times_entropy": -3.2}, "the_same_rise_by_the_structures'_B3LYP-D4_kJ_per_mol": 104.9}, "rates": [{"celsius": 25, "barrier_by_ωB97M-V_kJ_per_mol": 87.8, "log10_of_the_rate_per_second_with_1_mol_per_L_of_etchant": {"ωB97M-V": -2.6, "PBE0-D3(BJ)": -4.4, "r²SCAN-D4": -4.0, "LC-ωPBE-D3(BJ)": -3.5, "CCSD(T)": -3.3, "ωB97M-V in C-PCM": -0.9}, "log10_of_the_dilute_rate_constant_from_the_separate_reactants_by_ωB97M-V_L_per_mol_s": 0.1}, {"celsius": 80, "barrier_by_ωB97M-V_kJ_per_mol": 87.2, "log10_of_the_rate_per_second_with_1_mol_per_L_of_etchant": {"ωB97M-V": 0.0, "PBE0-D3(BJ)": -1.5, "r²SCAN-D4": -1.2, "LC-ωPBE-D3(BJ)": -0.8, "CCSD(T)": -0.6, "ωB97M-V in C-PCM": 1.4}}, {"celsius": 160, "barrier_by_ωB97M-V_kJ_per_mol": 87.2, "log10_of_the_rate_per_second_with_1_mol_per_L_of_etchant": {"ωB97M-V": 2.4, "PBE0-D3(BJ)": 1.3, "r²SCAN-D4": 1.6, "LC-ωPBE-D3(BJ)": 1.9, "CCSD(T)": 1.8, "ωB97M-V in C-PCM": 3.7}}], "net_reaction": {"about": "That bond's reaction with the neutral reagent, between separate molecules in the continuum with no explicit water, each at 1 mol/L but for water, which is pure. Against eight measured equilibria, ωB97M-V's net reactions are 28 kJ/mol (109%) too favourable for the four in which HF replaces a borate's OH, and 6 (47%) off on average for the rest.", "smiles": "O + O[Si](O)(O)O[Si](O)(O)O >> O[Si](O)(O)O + O[Si](O)(O)O", "free_energy_at_25_C_kJ_per_mol": {"ωB97M-V": 0.0, "PBE0-D3(BJ)": 0.2, "r²SCAN-D4": -0.7, "LC-ωPBE-D3(BJ)": 1.8, "CCSD(T)": 1.7, "ωB97M-V in C-PCM": 1.0}, "energy_without_thermal_terms_by_ωB97M-V_kJ_per_mol": 18.4}, "starts_in_the_search": 9991, "series": ["Si–OSi(OH)₃, with OH or F on the centre, in which what changes is the number of F groups on the centre", "Si(OH)–OSi(OH)₃, with OH or OSi(OH)₃ on the centre, in which what changes is the number of OSi(OH)₃ groups on the centre", "Si(OH)₃ bound to another Si through O, in which what changes is the group that leaves", "Si(OH)₃ bound to a glass's dopant through O, in which what changes is the group that leaves", "Si–OSi(OH)₃, with OH or CH₃ on the centre, in which what changes is the number of CH₃ groups on the centre", "M(OH)₃–OM(OH)₃, in which what changes is the element M", "M(OH)₃–OSi(OH)₃, in which what changes is the element M", "Si(OH)₃–OSi(OH)₃ with each etchant"], "structures_ang": {"the separate cluster": ["O -1.557 0.473 2.389", "Si -0.546 -0.387 1.442", "O -1.241 -1.705 0.764", "O 0.661 -0.760 2.476", "O -0.027 0.503 0.187", "Si 0.542 0.548 -1.333", "O -0.601 0.223 -2.450", "O 1.672 -0.627 -1.416", "O 1.112 2.045 -1.658", "H -2.380 0.815 2.008", "H -1.608 -2.391 1.341", "H 1.400 -1.299 2.157", "H -1.300 0.872 -2.620", "H 2.145 -0.771 -2.250", "H 1.728 2.463 -1.038"], "the reactants' complex": ["O -0.587 -0.675 -1.874", "Si 0.884 0.009 -1.544", "O 2.114 -1.023 -1.789", "O 1.232 1.244 -2.536", "O 0.733 0.471 -0.005", "Si 0.586 0.512 1.601", "O 1.705 -0.372 2.378", "O -0.948 -0.061 1.848", "O 0.802 2.001 2.207", "O -2.422 -0.865 -0.089", "H -0.770 -1.043 -2.754", "H 2.137 -1.869 -1.317", "H 0.636 2.006 -2.590", "H 1.763 -1.327 2.221", "H -1.300 -0.153 2.748", "H 0.253 2.735 1.893", "H -1.757 -0.813 -0.868", "H -1.912 -0.538 0.739", "H -3.149 -0.238 -0.267"], "saddle 1": ["O 0.990 1.686 -1.855", "Si 1.947 0.676 -1.053", "O 2.588 1.158 0.338", "O 3.143 0.105 -1.954", "O 0.960 -0.750 -0.696", "Si -0.531 -0.795 0.224", "O -0.388 -1.953 1.332", "O -1.602 -1.212 -0.901", "O -0.448 0.742 0.709", "O -2.892 0.144 1.646", "H 0.261 2.158 -1.420", "H 2.032 1.528 1.043", "H 1.308 -1.602 -1.036", "H 0.155 -1.827 2.127", "H -2.505 -1.464 -0.652", "H -1.258 1.033 1.182", "H -3.721 0.494 1.284", "H -3.080 -0.035 2.580", "H 3.041 -0.084 -2.900"], "intermediate 1": ["O 1.198 -1.274 -2.011", "Si 1.663 -1.090 -0.473", "O 3.262 -0.868 -0.540", "O 1.314 -2.289 0.560", "O 0.989 0.363 0.135", "Si -0.889 0.765 0.268", "O -0.788 1.977 -0.825", "O -0.786 1.091 1.867", "O -1.091 -0.789 -0.216", "O -2.740 1.093 0.325", "H 0.248 -1.341 -2.198", "H 3.815 -0.963 0.250", "H 0.381 -2.454 0.772", "H 0.049 2.110 -1.294", "H 0.035 0.865 2.330", "H -1.973 -1.119 -0.441", "H 1.614 1.061 0.408", "H -3.073 1.919 -0.073", "H -3.228 0.943 1.156"], "saddle 2": ["O -1.196 -2.202 -1.995", "Si -0.911 -1.919 -0.424", "O 0.635 -2.181 0.034", "O -2.030 -2.816 0.328", "O -1.032 -0.313 -0.011", "Si 0.492 1.349 0.325", "O 0.370 1.624 -1.271", "O 1.514 0.231 0.878", "O -0.711 1.932 1.247", "O 1.682 2.688 0.642", "H -0.657 -1.768 -2.674", "H 1.140 -2.956 -0.257", "H -2.062 -2.846 1.297", "H -0.310 1.159 -1.780", "H 1.359 -0.718 0.662", "H -0.513 2.563 1.956", "H 1.506 3.599 0.338", "H -1.919 0.059 0.132", "H 2.641 2.516 0.573"], "the products' complex": ["O 1.479 -0.654 1.190", "Si 0.792 -2.043 0.774", "O -0.217 -2.759 1.809", "O 1.855 -3.189 0.387", "O -0.129 -1.614 -0.622", "Si -0.609 2.062 -0.518", "O 0.228 3.335 -1.065", "O -2.145 2.570 -0.571", "O -0.146 1.484 0.941", "O -0.330 0.706 -1.441", "H 0.952 0.184 1.202", "H -0.953 -2.272 2.210", "H 2.595 -3.001 -0.210", "H 1.195 3.295 -1.125", "H -2.864 1.985 -0.287", "H -0.353 1.966 1.757", "H -0.334 0.762 -2.411", "H -0.798 -2.202 -1.020", "H -0.217 -0.616 -1.003"]}, "run_times": ["search by a learned potential (OrbMol-v2) plus a model of solvation, 2 runs (15 to 19 atoms): 152 to 923 s each on 16 vCPUs (AMD EPYC).", "convergence of saddles, with the descents to their ends, by B3LYP-D4 in C-PCM water, in PySCF, 2 runs (19 atoms): 333 to 426 s each on 8 vCPUs (Intel Xeon).", "relaxation of the lowest candidates by B3LYP-D4 in C-PCM water, in PySCF, 4 runs (15 to 19 atoms): 280 to 370 s each on 8 vCPUs (AMD EPYC, Intel Xeon).", "vibrations by B3LYP-D4 in C-PCM water, in PySCF, 6 runs (15 to 19 atoms): 172 to 346 s each on 16 vCPUs (AMD EPYC).", "search by a learned potential (OrbMol-v2) plus a model of solvation, 3 runs (3 to 9 atoms): 10 to 208 s each on 4 vCPUs (AMD EPYC).", "relaxation of the lowest candidates by B3LYP-D4 in C-PCM water, in PySCF, 3 runs (3 to 9 atoms): 15 to 57 s each on 4 vCPUs (AMD EPYC).", "vibrations by B3LYP-D4 in C-PCM water, in PySCF, 3 runs (3 to 9 atoms): 7 to 62 s each on 4 vCPUs (AMD EPYC, Intel Xeon).", "def2-TZVPD single points in PySCF, in four functionals in SMD water, and in ωB97M-V also in C-PCM and a vacuum, 9 runs (3 to 19 atoms): 18 to 477 s each on 4 vCPUs (AMD EPYC, Intel Xeon)."]}